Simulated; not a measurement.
{"formula": "FeAgSn4", "space_group": "I4/mcm", "property": "relaxed structure and formation energy", "method": {"name": "r²SCAN", "program": "dft", "known_error": "On magnetic metals in our tests, it missed measured formation enthalpies by 0.08 eV per atom and volumes by 2% on average. Its competing phases and elements may have used any of our builds. Put on one zero, their energies agreed within 0.13 meV per atom in nine of ten, but about one magnetic run in fifty ended in another state."}, "notes": ["A learned potential took the relaxation's first steps, and DFT finished it. No distortion of lower symmetry was looked for, except any that an order of spins or orbitals brings, so the crystal may be unstable against one.", "The values with spin–orbit coupling rest on a further run, with no atom moved and the spins started along c. All the others leave it out.", "The hull is built from a list of measured and predicted phases of these elements, in the same method. Most of those were relaxed by a learned potential and then loosely by DFT, which in a few left the potential's cell as it was.", "In our tests the cohesive energies of 22 transition metals missed by 0.4 eV per atom on average, and a compound carries its elements' errors in proportion.", "The states at the Fermi level are averaged over about 0.1 eV.", "Our list of phases has no other structure of this formula, so none was compared.", "r²SCAN puts the magnetic metals Cr, Fe and Co too low in energy beside many of their compounds, so one that has been made can seem unstable, most of all where that element is among its competing phases. In our tests, the formation energies of CoSb, Co₂P, Zr₂Co, HfCo₂, FeGe, FeSi and Cr₃Si lay about 0.1 to 0.2 eV per atom above measured ones, but those of Pt's alloys with Cr or Fe (CrPt₃, FePt, FePt₃ and Fe₃Pt) lay about as far below. r²SCAN puts grey tin, the reference for Sn, about 0.1 eV per atom too far below white tin, the metal (against the real difference in Mehl et al., arXiv:2010.07168). So a metal's formation energy can be about 0.1 eV too high for each Sn atom, as our fit to measured intermetallics also finds, with a wide scatter. That changes its energy above the hull only where elemental Sn is a competing phase.", "r²SCAN can give a metal moments that are too large, or that the real one lacks, and can choose the wrong order."], "values": {"formation_energy_eV_per_atom": 0.176, "energy_above_hull_meV_per_atom": 176, "cohesive_energy_eV_per_atom": 3.25, "band_gap_eV": 0.0, "states_at_fermi_level_per_eV_per_atom": 0.3, "unenhanced_sommerfeld_coefficient_mJ_per_K2_per_mol_of_atoms": 0.7, "density_g_per_cm3": 8.15, "volume_Å3_per_atom": 21.69, "magnetic_order": "antiferromagnetic", "kind_of_order_is_decided_in_this_method": true, "net_moment_μB_per_formula_unit": 0.0, "formation_energy_with_spin_orbit_eV_per_atom": 0.18, "band_gap_with_spin_orbit_eV": 0.0, "states_at_fermi_level_with_spin_orbit_per_eV_per_atom": 0.3, "dimensions_of_bonding": 3, "is_polar": false, "nearest_neighbours_Å": {"Fe–Sn": 2.82, "Fe–Ag": 2.92}, "neighbours": {"Fe": "8 Sn at 2.82 Å and 2 Ag at 2.92 Å", "Ag": "2 Fe at 2.92 Å and 8 Sn at 3.00 Å", "Sn": "2 Fe at 2.82 Å, 9 Sn at 3.00 to 3.55 Å and 2 Ag at 3.00 Å"}, "lowest_mixture_of_other_formulas": [{"formula": "Sn", "share_of_atoms": 0.667}, {"formula": "Ag", "share_of_atoms": 0.167}, {"formula": "Fe", "share_of_atoms": 0.167}], "energy_above_that_mixture_meV_per_atom": 176}, "structure": {"cell": {"a": 6.677, "c": 11.676}, "sites": [["Fe", "4a", 0, 0, 0.25], ["Ag", "4c", 0, 0, 0], ["Sn", "16l", 0.1587, 0.6587, 0.1398]], "relaxed_in": "r²SCAN", "before_relaxation": {"source": "a calculated one from the Alexandria database", "space_group": "I4/mcm", "cell": {"a": 6.642, "c": 11.58}, "sites": [["Fe", "4a", 0, 0, 0.25], ["Ag", "4c", 0, 0, 0], ["Sn", "16l", 0.1598, 0.6598, 0.1418]]}}, "notes_on_the_results": {"notes": ["The formation energy is relative to ferromagnetic bcc Fe, fcc Ag and grey Sn.", "Its electrons could fill whole bands, but these overlap the next by at least 0.70 eV."]}, "run_times": {"relaxation_and_ground_state": ["The learned potential PET-OMat, first guess at the structure, which DFT may not use (12 atoms): 10 s on 4 vCPUs (AMD EPYC).", "r²SCAN single point, 5 runs (12 atoms): from 16 s (147 k-points, light settings) to 42 s (128 k-points, spin-polarised, light settings) on 4 vCPUs (Intel Xeon), summing to 2.8 min.", "r²SCAN single point, 7 runs (spin-polarised): from 17 s to 69 s (both of those: 24 atoms, 64 k-points, light settings) on 16 vCPUs, summing to 4.0 min.", "r²SCAN relaxation, 3 runs (spin-polarised): from 32 s (12 atoms, 144 k-points, 5 steps) to 44 s (24 atoms, 72 k-points, 5 steps) on 16 vCPUs (Intel Xeon), summing to 1.9 min.", "r²SCAN single point with band energies, 3 runs (24 atoms, 192 k-points, spin-polarised): from 32 s (bands at 28 k-points) to 2.1 min (bands at 66 k-points) on 16 vCPUs, summing to 4.3 min.", "r²SCAN single point with density of states (24 atoms, 75 k-points, 600-point k-mesh for the density of states, spin-polarised): 46 s on 16 vCPUs (Intel Xeon).", "r²SCAN+SOC single point with density of states (24 atoms, 75 k-points, 600-point k-mesh for the density of states): 1.8 min on 16 vCPUs (AMD EPYC).", "Together these used 3.6 vCPU-hours."]}}